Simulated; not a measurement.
{"property": "formation energy and charge levels of a defect in a 2D semiconductor or insulator", "host": "monolayer PdSe₂ (pentagonal)", "formula": "PdSe2", "defect": "W on a site of Pd", "symbol": "W_Pd", "series": ["Atoms on a site of Pd, in monolayer PdSe₂, with what is put in changing", "Monolayers with W on the site of a cation, with the host changing"], "method": "Plane-wave PAW DFT in our DFT code, on a free-standing monolayer that repeats only in its plane, with no symmetry and no vibrations. r²SCAN+rVV10 made 96 rough relaxations in a cell of 48 sites at one k-point, from different sites, remade bonds, random moves and net spins, and from the lowest neutral shapes among 120 relaxations in a learned potential. The search had no starts from the learned potential PET-MAD. In 3,051 other cases its starts gave a neutral form over 0.1 eV (4% of a typical gap) below the other first starts' in 1.0%, and such a form of another defect in 2.4%. That test covered only neutral states. r²SCAN+rVV10 relaxed the lowest few at each charge in the main cell of 72 sites at Γ, and HSE06, which has no dispersion here, relaxed the lowest few of those, and each charge's shape at the next. r²SCAN+rVV10 also tried HSE06's lowest. rev-vdW-DF2 relaxed only r²SCAN+rVV10's lowest, or failing that HSE06's. Each of these three functionals has its own lattice, which is held. Forces were brought under 0.025 eV/Å. The charges from −2 to +2 were tried. The screened hybrid is a single point on HSE06's structure. It is r²SCAN with a share of exact exchange that follows the sheet's calculated screening, from 7% at short range to 100% at long range. Spin–orbit coupling is only in the values that name it, which are single points with any moment along the normal. Each listed charge's lowest state in the main cell was tested by our DFT code's search for lower electronic states. A charged cell is corrected to a lone defect by our own form of the dielectric-slab correction (after Komsa and others, Phys. Rev. X 4, 031044), with r²SCAN+rVV10's static polarisabilities and the far atoms' potentials.", "lab_check_and_known_error": "This kind missed its lab check for levels, sites and ionisation energies, and passed it for the type of doping. The levels were measured by tunnelling in Mo and W dichalcogenides on substrates, while these sheets are free, and are themselves uncertain by 0.1 to 0.35 eV. With spin–orbit shifts added, HSE06's one-electron levels missed 21 measured depths by 0.30 eV on average (14% of the gap, against a mark of 10%), mostly by being shallower, and ordered 87% of clearly different pairs rightly. Its charge transition levels missed 12 by 0.29 eV (15%), the screened hybrid's by 0.27 (14%), and both ordered only 55% rightly. HSE06 had the measured type of doping in 24 of 26 cases, and the site, shape or spin in 10 of 14, some of them measured on thicker crystals, and two hosts' ionisation energies missed by 3% on average. Before doubtful measurements were set aside those were 25 of 29, 10 of 15 and, for three hosts, 6%. No formation energy was checked against a measurement. In r²SCAN+rVV10, and mostly in Mo and W dichalcogenides, a cell about twice as large moved formation energies and levels by 0.02 eV on average (under 1% of the mean energy or gap), though a shallow carrier's can move by 0.2. In that functional VASP repeated 49 formation energies to 0.02 eV on average (0.7% of their mean size), and 99 levels to under 0.01 eV (0.3% of the gap). In 59 cases from across this kind, a search with three times the starts found an HSE06 state that was over 0.1 eV lower (4% of a typical gap) at 10 of 195 charges, by up to 0.85 eV, though at none in a Mo or W dichalcogenide.", "definitions": "A defect counts as named while its guests stay near their sites and no other atom leaves its own by most of a bond. Other defects of the same atoms, such as swaps, weren't searched in full. Charge transition levels are thermodynamic, between the lowest shapes and spins found at each charge, and include the weakly screened energy of charging a sheet in vacuum. Of the band gaps, only the screened hybrid's and G₀W₀'s have that energy too, so a level just beyond another method's edge (a negative depth) can be inside a free sheet's gap. The screened hybrid's depths can be a few tenths of an eV too large, as its gap is mostly wider than G₀W₀'s and lacks spin–orbit coupling. A substrate or a dielectric would narrow the gap, and make donors and acceptors shallower. A carrier spreads over the cell if its mean weight on the outer half of the atoms is over 60% of that on all. A charge that is only such a carrier isn't counted, and a method that doesn't hold a charge has no value for its levels. A defect that is positive at mid-gap acts as a donor, and one that is negative as an acceptor, while a neutral one may still be a deep trap. There two charges are given where a level lies within 0.1 eV, and a neutral defect's spread carrier counts as given up. The screening length is 2π times the in-plane polarisability. One-electron levels are Kohn–Sham eigenvalues above that method's valence band, aligned by the far atoms with no charge correction. They're among the ten bands on either side of the last filled one, less those that spread over the cell. Without spin or spin–orbit coupling each holds two electrons. HSE06's solid reservoirs have r²SCAN+rVV10's cells, which are scaled to its own minimum unless they hold layers, chains or molecules. In a limit that is rich in one of the host's elements, the monolayer sets the other's, and no further compound is considered. A method in which the monolayer is unstable against its elements has no such limits. Heights count from the bent sheet, and nearest atoms are in Å from the defect's middle, with z along the normal. Moments are Hirshfeld's. A small v is a vacancy.", "notes": ["HSE06 suits metals poorly, so its formation energies that rest on metallic Pd are less sure, though the levels don't rest on that. In HSE06, r²SCAN+rVV10 and rev-vdW-DF2 that metal has a cohesion of about 3.0, 4.4 and 4.0 eV an atom.", "W_Pd(-1) bends or strains the whole cell, so its energy depends on the cell's size.", "In r²SCAN+rVV10 the level to the charge +2 lies well inside the valence band, and isn't listed.", "In HSE06 the level to the charge -2 lies well inside the conduction band, and isn't listed."], "host_values": {"lattice_constants_Å": {"HSE06": [5.681, 5.846], "r²SCAN+rVV10": [5.642, 5.846], "rev-vdW-DF2": [5.678, 5.882]}, "bonds_in_HSE06_Å": {"Se–Se": [2.37], "Pd–Se": [2.43, 2.44]}, "band_gap_eV": {"HSE06": 2.21, "screened hybrid": 2.8, "r²SCAN+rVV10": 1.61, "rev-vdW-DF2": 1.39, "r²SCAN+rVV10 with spin–orbit coupling": 1.6, "G₀W₀ from r²SCAN, on HSE06's structure": 2.54}, "valence_band_from_the_vacuum_eV": {"HSE06": -5.97, "screened hybrid": -6.3, "r²SCAN+rVV10": -5.61, "rev-vdW-DF2": -5.6, "r²SCAN+rVV10 with spin–orbit coupling": -5.61}, "static_screening_length_in_r²SCAN+rVV10_Å": 28.5, "formation_energy_eV_per_formula_unit": {"HSE06": -1.3, "r²SCAN+rVV10": -0.51, "rev-vdW-DF2": -0.38}}, "formation_energy_when_neutral_eV": {"caution": "Some of these results are doubtful; see the notes after them.", "from bcc W and fcc Pd": {"HSE06": 3.22, "r²SCAN+rVV10": 2.47, "rev-vdW-DF2": 2.29}, "on the two limits": "They are lower bounds, since a guest's own compounds with the host's elements may form first, which can raise them by several eV.", "Se-rich, with W from bcc W": {"HSE06": 1.92, "r²SCAN+rVV10": 1.96, "rev-vdW-DF2": 1.91}, "Pd-rich, with W from bcc W": {"HSE06": 3.22, "r²SCAN+rVV10": 2.47, "rev-vdW-DF2": 2.29}, "notes_on_the_results": {"caution": ["The defect bends or strains the whole cell, so its energies depend on the cell's size, and a substrate would change them."]}}, "charge_with_the_Fermi_level_at_mid_gap": {"HSE06": "0", "screened hybrid": "0", "r²SCAN+rVV10": "0", "rev-vdW-DF2": "0"}, "charges_stable_within_the_gap": {"HSE06": [1, 0, -1], "screened hybrid": [1, 0, -1]}, "charge_transition_levels": [{"transition": "(+1/0)", "from_the_vacuum_eV": {"HSE06": -5.45, "screened hybrid": -5.5, "r²SCAN+rVV10": -5.47, "rev-vdW-DF2": -5.61, "r²SCAN+rVV10 with spin–orbit coupling": -5.48}, "above_the_valence_band_eV": {"HSE06": 0.52, "screened hybrid": 0.8, "r²SCAN+rVV10": 0.14, "rev-vdW-DF2": -0.02, "r²SCAN+rVV10 with spin–orbit coupling": 0.13}, "below_the_conduction_band_eV": {"HSE06": 1.69, "screened hybrid": 2.0, "r²SCAN+rVV10": 1.47, "rev-vdW-DF2": 1.41, "r²SCAN+rVV10 with spin–orbit coupling": 1.48}}, {"transition": "(0/-1)", "from_the_vacuum_eV": {"HSE06": -4.02, "screened hybrid": -4.13, "r²SCAN+rVV10": -4.11, "rev-vdW-DF2": -4.23, "r²SCAN+rVV10 with spin–orbit coupling": -4.1}, "above_the_valence_band_eV": {"HSE06": 1.96, "screened hybrid": 2.17, "r²SCAN+rVV10": 1.5, "rev-vdW-DF2": 1.36, "r²SCAN+rVV10 with spin–orbit coupling": 1.51}, "below_the_conduction_band_eV": {"HSE06": 0.25, "screened hybrid": 0.63, "r²SCAN+rVV10": 0.11, "rev-vdW-DF2": 0.03, "r²SCAN+rVV10 with spin–orbit coupling": 0.1}}], "agreement_of_the_methods": "HSE06, r²SCAN+rVV10 and rev-vdW-DF2 agree on the sign of the formation energy from the elements, and span 0.93 eV, or 29% of the largest. HSE06, screened hybrid, r²SCAN+rVV10 and rev-vdW-DF2 agree on its charge at mid-gap. From the vacuum, the 4 functionals' (+1/0) levels span 0.16 eV, or 7% of HSE06's gap. From the vacuum, the 4 functionals' (0/-1) levels span 0.21 eV, or 9% of HSE06's gap.", "states": [{"charge": 1, "method": "HSE06", "net_spin_μB": 1, "structure": "One Se lies 1.04 Å outwards and 0.43 Å sideways from a site of Se, with 1 W at 2.30 Å and 1 Pd at 2.52 Å. From it, that site's other neighbours are 1 Se at 3.51 Å. One W lies 0.92 Å sideways from a site of Pd, with 5 Se at 2.30, 2.44, 2.46, 2.64 and 2.87 Å and 1 Pd at 3.34 Å. Those two sites are 2.44 Å apart. The sheet bends by 0.5 Å across the cell.", "largest_moments_μB": ["W 0.71", "Pd 0.05", "Se 0.05"], "Bader_charges_e": ["Se -0.31", "W +1.36"], "one_electron_levels_in_the_gap_eV": {"HSE06": ["0.01: up, filled, 62% on Se, 19% on Pd, 19% on W", "1.40: up, empty, 49% on Se, 27% on W, 24% on Pd", "1.64: up, empty, 47% on Se, 34% on W, 19% on Pd", "1.86: up, empty, 57% on Se, 23% on Pd, 20% on W", "2.03: up, empty, 55% on Se, 30% on Pd, 15% on W", "2.16: up, empty, 61% on Se, 38% on Pd", "1.27: down, empty, 50% on Se, 31% on W, 19% on Pd", "1.53: down, empty, 48% on Se, 29% on Pd, 22% on W", "1.81: down, empty, 52% on Se, 26% on Pd, 22% on W", "1.97: down, empty, 57% on Se, 27% on Pd, 16% on W", "2.16: down, empty, 56% on Se, 34% on Pd, 10% on W"], "r²SCAN+rVV10 with spin–orbit coupling": ["0.04: filled", "0.66: empty", "0.89: empty", "0.97: empty", "1.13: empty", "1.22: empty", "1.29: empty", "1.37: empty", "1.45: empty", "1.52 (×2): empty"]}, "charge_correction_eV": 0.65, "nearest_atoms": ["Se -0.50 -0.54 2.00", "W 0.50 0.54 0.24", "Se 3.21 1.14 -0.48", "Se 1.70 -1.71 -0.44", "Se -1.58 1.06 -0.93", "Pd -1.32 -2.55 0.72", "Se 0.77 2.77 1.26", "Se 0.94 -3.31 1.16", "Se -3.42 -1.88 -0.34", "Pd -1.32 3.34 0.11", "Pd -4.04 0.42 -0.04", "Se 4.71 -0.27 0.72", "Se 1.92 4.04 -0.44"], "next_states_found": [{"higher_by_eV": {"HSE06": 0.26}, "net_spin_μB": 1, "structure": "One Se lies 1.73 Å inwards and 0.36 Å sideways from a site of Se, with 1 Se at 2.37 Å, 1 Pd at 2.50 Å and 1 W at 2.50 Å. One Se lies 1.20 Å outwards and 1.01 Å sideways from a site of Se, with 1 W at 2.27 Å and 1 Pd at 2.61 Å. From it, that site's other neighbours are 1 Se at 3.63 Å. One Se lies 1.21 Å inwards and 0.55 Å sideways from a site of Se, with 1 Se at 2.40 Å, 1 Pd at 2.50 Å and 1 W at 2.64 Å. One W lies 0.06 Å along the normal and 0.81 Å sideways from a site of Pd, with 5 Se at 2.27, 2.50, 2.59 (×2) and 2.64 Å and 1 Pd at 3.27 Å. The sheet bends by 0.6 Å across the cell."}]}, {"charge": 0, "method": "HSE06", "net_spin_μB": 0, "structure": "One W lies 0.07 Å along the normal and 0.97 Å sideways from a site of Pd, with 5 Se at 2.32, 2.37, 2.45, 2.66 and 2.94 Å and 1 Pd at 3.27 Å. Of the host's atoms, these have drawn apart: Se–Se from 2.37 to 3.47 Å. The sheet bends by 0.6 Å across the cell.", "Bader_charges_e": ["W +1.28"], "one_electron_levels_in_the_gap_eV": {"HSE06": ["0.62: filled, 51% on Se, 34% on W, 16% on Pd", "1.72: empty, 51% on Se, 32% on Pd, 17% on W", "2.00: empty, 56% on Se, 34% on Pd, 10% on W", "2.16: empty, 57% on Se, 32% on Pd, 11% on W"], "r²SCAN+rVV10 with spin–orbit coupling": ["0.44 (×2): filled", "1.11 (×2): empty", "1.36 (×2): empty", "1.52 (×2): empty"]}, "nearest_atoms": ["W 0.00 0.00 0.25", "Se 2.76 0.58 -0.56", "Se 1.23 -2.28 -0.32", "Se -1.11 -1.15 1.93", "Se 0.31 2.11 1.28", "Se -2.07 0.51 -0.96", "Pd -1.76 2.75 0.10", "Se 4.25 -0.80 0.68", "Pd -1.80 -3.20 0.77", "Se 1.46 3.49 -0.49"], "next_states_found": [{"higher_by_eV": {"HSE06": 0.15}, "net_spin_μB": 0, "structure": "One Se lies 1.58 Å inwards and 0.40 Å sideways from a site of Se, with 1 Se at 2.36 Å, 1 W at 2.46 Å and 1 Pd at 2.50 Å. One Se lies 1.33 Å outwards and 0.90 Å sideways from a site of Se, with 1 W at 2.26 Å and 1 Pd at 2.71 Å. From it, that site's other neighbours are 1 Se at 3.65 Å. One Se lies 1.57 Å inwards and 0.62 Å sideways from a site of Se, with 1 Se at 2.44 Å, 1 Pd at 2.52 Å and 1 W at 2.62 Å. One W lies 0.19 Å along the normal and 0.80 Å sideways from a site of Pd, with 5 Se at 2.26, 2.46, 2.58, 2.62 and 2.66 Å and 1 Pd at 3.24 Å. The sheet bends by 0.6 Å across the cell."}, {"higher_by_eV": {"HSE06": 0.19}, "net_spin_μB": 0, "structure": "One Se lies 1.81 Å inwards and 0.32 Å sideways from a site of Se, with 1 Se at 2.35 Å, 1 W at 2.51 Å and 1 Pd at 2.52 Å. One Se lies 1.19 Å outwards and 0.97 Å sideways from a site of Se, with 1 W at 2.23 Å and 1 Pd at 2.80 Å. From it, that site's other neighbours are 1 Se at 3.68 Å. One W lies 0.06 Å along the normal and 0.87 Å sideways from a site of Pd, with 5 Se at 2.23, 2.51, 2.58, 2.60 and 2.81 Å and 1 Pd at 3.19 Å. The sheet bends by 0.5 Å across the cell."}]}, {"charge": -1, "method": "HSE06", "net_spin_μB": 1, "structure": "One W lies 0.99 Å sideways from a site of Pd, with 5 Se at 2.33, 2.37, 2.42, 2.69 and 2.97 Å and 1 Pd at 3.21 Å. Of the host's atoms, these have drawn apart: Se–Se from 2.37 to 3.45 Å. The sheet bends by 0.5 Å across the cell.", "largest_moments_μB": ["W 0.49", "Pd 0.17", "Se 0.12", "Se 0.06", "Se -0.06"], "Bader_charges_e": ["W +1.26"], "one_electron_levels_in_the_gap_eV": {"HSE06": ["0.02: up, filled, 75% on Se, 22% on Pd", "0.06: up, filled, 71% on Se, 26% on Pd", "0.71: up, filled, 51% on Se, 31% on W, 18% on Pd", "1.34: up, filled, 53% on Se, 25% on Pd, 22% on W", "2.06: up, empty, 56% on Se, 36% on Pd, 9% on W", "0.05: down, filled, 71% on Se, 27% on Pd", "0.15: down, filled, 75% on Se, 19% on Pd, 6% on W", "0.90: down, filled, 59% on Se, 24% on W, 17% on Pd", "2.00: down, empty, 52% on Se, 39% on Pd, 9% on W"], "r²SCAN+rVV10 with spin–orbit coupling": ["0.04 (×2): filled", "0.07: filled", "0.53: filled", "0.61: filled", "1.07: filled", "1.34: empty", "1.43: empty"]}, "charge_correction_eV": 0.68, "nearest_atoms": ["W 0.00 0.00 0.37", "Se 2.77 0.59 -0.53", "Se 1.28 -2.30 -0.19", "Se 0.30 2.05 1.43", "Se -1.14 -1.25 2.03", "Se -2.05 0.45 -0.83", "Pd -1.72 2.70 0.15", "Se 4.28 -0.78 0.72", "Se 1.50 3.50 -0.45", "Pd -1.80 -3.23 0.72"], "next_states_found": [{"higher_by_eV": {"HSE06": 0.17}, "net_spin_μB": 3, "structure": "One Se lies 1.06 Å outwards and 0.67 Å sideways from a site of Se, with 1 W at 2.39 Å and 1 Pd at 2.49 Å. From it, that site's other neighbours are 1 Se at 3.54 Å. One W lies 0.71 Å sideways from a site of Pd, with 5 Se at 2.39, 2.55 (×2), 2.65 and 2.72 Å. Those two sites are 2.44 Å apart. The sheet bends by 0.6 Å across the cell."}, {"higher_by_eV": {"HSE06": 0.2}, "net_spin_μB": 1, "structure": "One Se lies 1.00 Å outwards and 0.56 Å sideways from a site of Se, with 1 W at 2.33 Å and 1 Pd at 2.46 Å. From it, that site's other neighbours are 1 Se at 3.52 Å. One W lies 0.71 Å sideways from a site of Pd, with 5 Se at 2.33, 2.50, 2.58 (×2) and 2.66 Å. Those two sites are 2.45 Å apart. The sheet bends by 0.7 Å across the cell."}]}], "lowest_neutral_shapes_of_the_search": [{"method": "r²SCAN+rVV10, roughly, in the small cell", "above_the_lowest_eV": 0.0, "net_spin_μB": 0, "structure": "One W lies 1.00 Å sideways from a site of Pd, with 5 Se at 2.32, 2.36, 2.44, 2.66 and 2.97 Å and 1 Pd at 3.25 Å. Of the host's atoms, these have drawn apart: Se–Se from 2.39 to 3.50 Å. The sheet bends by 0.4 Å across the cell."}, {"method": "r²SCAN+rVV10, roughly, in the small cell", "above_the_lowest_eV": 0.16, "net_spin_μB": 0, "structure": "One Se lies 1.65 Å inwards and 0.43 Å sideways from a site of Se, with 1 Se at 2.39 Å, 1 W at 2.45 Å and 1 Pd at 2.51 Å. One Se lies 1.28 Å outwards and 0.91 Å sideways from a site of Se, with 1 W at 2.28 Å and 1 Pd at 2.64 Å. From it, that site's other neighbours are 1 Se at 3.65 Å. One Se lies 1.61 Å inwards and 0.64 Å sideways from a site of Se, with 1 Se at 2.48 Å, 1 Pd at 2.52 Å and 1 W at 2.60 Å. One W lies 0.16 Å along the normal and 0.80 Å sideways from a site of Pd, with 5 Se at 2.28, 2.45, 2.58, 2.60 and 2.64 Å and 1 Pd at 3.24 Å. The sheet bends by 0.7 Å across the cell."}, {"method": "r²SCAN+rVV10, roughly, in the small cell", "above_the_lowest_eV": 0.36, "net_spin_μB": 2, "structure": "One Se lies 1.72 Å inwards and 0.41 Å sideways from a site of Se, with 1 Se at 2.41 Å, 1 W at 2.48 Å and 1 Pd at 2.49 Å. One Se lies 1.07 Å outwards and 1.01 Å sideways from a site of Se, with 1 W at 2.32 Å and 1 Pd at 2.52 Å. From it, that site's other neighbours are 1 Se at 3.51 Å. One Se lies 1.46 Å inwards and 0.55 Å sideways from a site of Se, with 1 Se at 2.44 Å, 1 Pd at 2.48 Å and 1 W at 2.58 Å. One W lies 0.10 Å along the normal and 0.70 Å sideways from a site of Pd, with 5 Se at 2.32, 2.48, 2.55, 2.58 and 2.69 Å and 1 Pd at 3.53 Å. The sheet bends by 0.6 Å across the cell."}, {"method": "r²SCAN+rVV10, roughly, in the small cell", "above_the_lowest_eV": 0.74, "net_spin_μB": 4, "structure": "One W lies on a site of Pd, with 4 Se at 2.55 Å. The sheet bends by 0.2 Å across the cell."}], "run_times": ["r²SCAN+rVV10 single point in our DFT code (48 atoms): 26 s on 4 vCPUs (AMD EPYC).", "r²SCAN+rVV10 rough relaxations of the search, up to eight in turn, in our DFT code, 20 runs (48 atoms): 101 to 2,228 s each on 4 vCPUs (AMD EPYC 9755).", "relaxations with a learned potential, and not DFT (48 atoms): 3 s on one shared H100.", "r²SCAN+rVV10 single point in our DFT code, 6 runs (72 atoms): 30 to 165 s each on 16 vCPUs (AMD EPYC, AMD EPYC 9755, Intel Xeon Platinum 8488C).", "r²SCAN+rVV10 relaxation in our DFT code, 19 runs (72 atoms): 116 to 445 s each on 16 vCPUs (AMD EPYC 9755, Intel Xeon 6975P-C).", "HSE06 single point in our DFT code (72 atoms): 16 s on one H200.", "HSE06 relaxation in our DFT code, 15 runs (72 atoms): 14 to 41 s each on one H100.", "HSE06 search for a lower electronic state in our DFT code, 4 runs (72 atoms): 40 to 73 s each on one H100.", "r²SCAN+rVV10 search for a lower electronic state in our DFT code, 4 runs (72 atoms): 329 to 865 s each on 16 vCPUs (AMD EPYC 9755).", "screened hybrid single point in our DFT code (72 atoms): 26 s on one H200.", "screened hybrid single point with a search for a lower electronic state in our DFT code, 4 runs (72 atoms): 49 to 105 s each on one H100.", "rev-vdW-DF2 single point in our DFT code (72 atoms): 23 s on 16 vCPUs (AMD EPYC).", "rev-vdW-DF2 relaxation with a search for a lower electronic state in our DFT code, 4 runs (72 atoms): 120 to 306 s each on 16 vCPUs (AMD EPYC 9755).", "r²SCAN+rVV10 spin–orbit single point in our DFT code (72 atoms): 11 s on one H200.", "r²SCAN+rVV10 spin–orbit single point with a search for a lower electronic state in our DFT code, 4 runs (72 atoms): 22 to 33 s each on one H100."]}